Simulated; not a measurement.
{"formula": "C12H18Fe3N4O18", "space_group": "P-1", "property": "magnetic ground state among collinear orders", "method": {"name": "r²SCAN+U+rVV10 (U = 2.5 eV on Fe)", "program": "dft", "known_error": "On oxides and halides with a U in our tests, it told rightly whether a magnet has a net moment or is an antiferromagnet in 158 of 184, missed measured ordered moments by 0.3 μB on average, and gave an order to 10 of 11 that really have none. Its competing phases and elements may have used one too. Put on one zero, their energies agreed within 0.13 meV per atom in nine of ten, but about one magnetic run in fifty ended in another state."}, "notes": ["The moments are spins alone, and a site's is that within a sphere whose radius is about 0.4 of its atom's shortest bond.", "A label such as Fe1 counts that element's sites, in the structure's order.", "In our tests on oxides, the gap in r²SCAN with a U missed measured ones by 0.5 eV on average, and was about as often too wide as too narrow."], "caution": "Some of these results are doubtful; see the notes after them.", "structure": {"cell": {"a": 7.266, "b": 8.846, "c": 9.176, "alpha": 109.98, "beta": 109.73, "gamma": 97.98}, "sites": [["N", "2i", 0.1012, 0.1803, 0.2606], ["N", "2i", 0.1079, 0.2705, 0.5383], ["H", "2i", 0.2534, 0.6933, 0.2465], ["H", "2i", 0.3001, 0.8363, 0.4218], ["H", "2i", 0.2968, 0.8629, 0.9569], ["H", "2i", 0.3238, 0.5952, 0.4803], ["H", "2i", 0.3745, 0.9787, 0.1552], ["H", "2i", 0.3742, 0.8261, 0.681], ["H", "2i", 0.3297, -0.0147, 0.6646], ["H", "2i", 0.4776, 0.2646, 0.9767], ["H", "2i", 0.4727, 0.6406, 0.126], ["Fe", "1a", 0, 0, 0], ["Fe", "2i", 0.103, 0.2453, 0.7669], ["C", "2i", 0.0499, 0.1481, 0.3788], ["C", "2i", 0.196, 0.3374, 0.2973], ["C", "2i", 0.2009, 0.427, 0.5715], ["C", "2i", 0.2278, 0.3685, 0.1546], ["C", "2i", 0.2403, 0.556, 0.7453], ["C", "2i", 0.2501, 0.4686, 0.4541], ["O", "2i", 0.0621, 0.9951, 0.6619], ["O", "2i", 0.1336, 0.2477, 0.0078], ["O", "2i", 0.1819, 0.5036, 0.8383], ["O", "2i", 0.2155, 0.7931, 0.2989], ["O", "2i", 0.2828, 0.9603, 0.0399], ["O", "2i", 0.3269, 0.7074, 0.788], ["O", "2i", 0.3385, 0.508, 0.1898], ["O", "2i", 0.4147, 0.9117, 0.6432], ["O", "2i", 0.429, 0.265, 0.8646]], "relaxed_in": "r²SCAN+U+rVV10 (U = 2.5 eV on Fe)", "starting_structure": "a measured one from the Crystallography Open Database"}, "values": {"magnetic_order": "ferrimagnetic", "kind_of_order_is_decided_in_this_method": false, "net_moment_μB_per_formula_unit": 4.0, "magnetisation_T": 0.093, "site_moments_μB": {"Fe1": -3.47, "Fe2": 3.48}, "list_of_orders": [{"order": "spins opposed in all of the Fe1–Fe2 pairs at 3.69 Å, none of the Fe2–Fe2 pairs at 4.88 Å, all at 5.82 Å and all at 5.90 Å", "energy_meV_per_magnetic_atom": -2.2}, {"order": "spins opposed in all of the Fe1–Fe2 pairs at 3.69 Å, none of the Fe2–Fe2 pairs at 4.88 Å, none at 5.82 Å and all at 5.90 Å", "energy_meV_per_magnetic_atom": -2.2}, {"order": "the ground state's order (spins opposed in all of the Fe1–Fe2 pairs at 3.69 Å, none of the Fe2–Fe2 pairs at 4.88 Å, none at 5.82 Å and none at 5.90 Å)", "energy_meV_per_magnetic_atom": -2.1}, {"order": "parallel spins", "energy_meV_per_magnetic_atom": 0}]}, "ground_state": {"method": "r²SCAN+U+rVV10", "program": "dft", "energy_above_hull_meV_per_atom": 109}, "notes_on_the_results": {"notes": ["By their coarse meshes of k-points, the list's energies can be several meV off.", "Its volume ends 5% smaller than in the measured structure from which it began. The calculation leaves out thermal and zero-point expansion.", "The magnetic order is undecided, since the lowest states are too close to rank with confidence. One of them has opposed spins and no net moment, and the values are for another. Spins are opposed in all of the Fe1–Fe2 pairs at 3.69 Å and in none of the Fe2–Fe2 pairs at 4.88 Å.", "No state is clearly lower than this one, of those found from 18 collinear starts. The list's distances and energies, per Fe, are from rougher runs with fewer k-points, on the structure relaxed from parallel spins. With the two compared states relaxed and with the full k-points, this state lies 2.1 meV per Fe below parallel spins. The list leaves out further states, from −2.1 up.", "The electrons with a U may settle in several states, and this is the lowest that a search found in this cell."]}}